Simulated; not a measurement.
{"formula": "Zn2GeSiN4", "space_group": "I-4", "property": "point defect", "of": {"defect": "interstitial H"}, "method": {"name": "r²SCAN supercell at one k-point, searched from several starting structures in PBEsol, corrected for its size, and set against HSE06's band edges", "program": "VASP 6.6.1, with our DFT code for the band edges and the permittivity, and pydefect 0.10.1 for the correction", "known_error": "Hydrogen's levels were 0.07 eV from measured ones on average in eight semiconductors, though in wide gaps it came out deep where a shallow state is also seen; formation energies were 0.5 eV off for Schottky and Frenkel pairs, nearly all in halides, and a like calculation of neutral oxygen vacancies was 0.8 eV off."}, "notes": ["Charges from +1 to −1 were calculated, in a supercell of 80 atoms whose images lie 9.6 Å apart. There, at one mean-value k-point, away from Γ, VASP relaxed eleven defect structures with PBEsol, and then, with r²SCAN, the best at each charge that the defect held. A relaxation stops, often at its first step in the second functional, once it is predicted to gain under 4 meV more in the first or 8 meV in the second, and that gain is counted. One that runs out of steps may have up to 50 meV left. The size correction (after Kumagai and Oba) uses a static permittivity of 9.5 to 9.8 by axis.", "Only its likeliest places were calculated, so a lower one may have been missed. Only the nearest neighbours are listed, so longer bonds may be left out. HSE06 often makes so wide a gap too narrow, by a few tenths of an eV or, in the widest, by over 2 eV, so levels may lie further from one edge or both than is given, and one just inside the true gap may be missed. The edges' error also passes into the formation energies of charged states, and of those with a shallow or localised carrier.", "The remaining notes are on the crystal's structure and ground state.", "The gap in r²SCAN is typically 20 to 30% too narrow, by our tests."], "caution": "Some of these results are doubtful; see the notes after them.", "structure": {"cell": {"a": 4.496, "c": 8.515}, "sites": [["Zn", "2a", 0, 0, 0], ["Zn", "2c", 0, 0.5, 0.25], ["Ge", "2b", 0, 0, 0.5], ["Si", "2d", 0, 0.5, 0.75], ["N", "8g", 0.2059, 0.2607, 0.6299]], "relaxed_in": "r²SCAN", "starting_structure": "a calculated one from the Open Quantum Materials Database"}, "values": {"host_band_gap_eV": 4.0, "stable_charges": [1, -1], "transition_levels": [{"charges": "+1/-1", "above_valence_band_eV": 3.3, "below_conduction_band_eV": 0.71}], "formation_energy_with_fermi_level_at_valence_band_top_eV": {"+1": -0.48, "-1": 6.12}, "formation_energy_with_fermi_level_in_mid_gap_eV": 1.52, "growth_for_these_energies": {"favours_the_defect": "most", "chemical_potentials_from_elements_at_0_K_eV": {"H": -0.71}, "in_equilibrium_with": ["H₂ gas at 1000 K and 1 bar"]}}, "ground_state": {"method": "r²SCAN", "program": "our DFT code", "energy_above_hull_meV_per_atom": 9, "magnetic_order": "none"}, "notes_on_the_results": {"notes": ["Aligned by the mean electrostatic potential, HSE06's valence-band top lies 0.70 eV below r²SCAN's, and its conduction-band bottom 0.25 eV above r²SCAN's, whose gap is 3.05 eV with the supercell's settings. Unless it is said below, a deep level stays put while those edges move, so its depth changes by that edge's shift.", "The level (+1/−1) takes more than one electron at once (negative U), and there the charge 0 lies 0.67 eV higher by a hydrogen-like estimate.", "At a charge of +1, it has 1 N at 1.03 Å. At a charge of −1, it has 1 Ge at 1.79 Å, 1 Si at 1.81 Å and 2 Zn at 1.88 Å.", "H₂ is taken as no richer than at 1000 K and 1 bar, and all else is at 0 K. With the Fermi level less than 0.48 eV above the valence-band top its energy is below zero, so it would form until it had pushed the Fermi level back.", "Another form of this crystal is 4 meV per atom lower, so this one may be unstable to a distortion that this supercell can't hold."]}, "run_times": {"this_property": ["Our DFT code, r²SCAN single point (8 atoms, 5×5×5 k-mesh): 5 s on 4 vCPUs (AMD EPYC).", "Our DFT code, HSE06 single point with band energies (8 atoms, 75 k-points, bands at 3 k-points): 25 s on 16 vCPUs (AMD EPYC).", "Our DFT code, r²SCAN single point with band energies (8 atoms, 245 k-points, bands at 4 k-points): 7 s on 4 vCPUs (AMD EPYC).", "Our DFT code, r²SCAN DFPT Γ-point phonons, permittivity and Born charges with their ground state (8 atoms, 5×5×5 k-mesh, further k-points of its own for the field's response): 21 s on 16 vCPUs (Intel Xeon).", "pydefect, finite-size charge corrections, 14 runs: 2 to 5 s each on 4 vCPUs, summing to 43 s.", "Its runs, timed or not, include those on the perfect crystal, and any on an element, but not those behind its hull of competing phases."]}}